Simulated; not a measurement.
{"formula": "Al7BN8", "space_group": "Cm", "property": "point defect", "of": {"defect": "V on Al's site", "site": ["Al", "4b", 0.3422, 0.2446, 0.1726]}, "method": {"name": "HSE06 supercell at one k-point, with the atoms relaxed from where r²SCAN left them after a search in PBEsol, and corrected for its size, with r²SCAN's changes of energy in a larger supercell of 240 atoms", "program": "VASP 6.6.1, with our DFT code for the band gap and the permittivities, and pydefect 0.10.1 for the correction", "known_error": "Twelve levels of V to Ni in five semiconductors, none an oxide or halide, lay 0.2 eV too near the valence band on average and up to 0.75; those tests had no larger supercell and no relaxation in the hybrid."}, "notes": ["Only the nearest neighbours are listed, so longer bonds may be left out. An element's sites are numbered in the order in which the structure lists them.", "The remaining notes are on the crystal's structure and ground state.", "The gap in r²SCAN is typically 20 to 30% too narrow, by our tests."], "caution": "Some of these results are doubtful; see the notes after them.", "values": {"host_band_gap_eV": 5.06, "stable_charges": [2, 1, 0, -1, -2], "transition_levels": [{"charges": "+2/+1", "above_valence_band_eV": 1.82, "below_conduction_band_eV": 3.24}, {"charges": "+1/0", "above_valence_band_eV": 2.21, "below_conduction_band_eV": 2.85}, {"charges": "0/-1", "above_valence_band_eV": 4.12, "below_conduction_band_eV": 0.94}, {"charges": "-1/-2", "above_valence_band_eV": 4.78, "below_conduction_band_eV": 0.28}], "capture_of_a_carrier": {"charge_before": 1, "captures": "electron", "zero_phonon_line_eV": 2.85, "relaxation_energy_eV": 0.87, "mean_phonon_energy_meV": 94, "huang_rhys_factor": 9.2, "classical_barrier_to_nonradiative_capture_eV": 1.13, "emission_peak_if_radiative_eV": 1.98, "emission_width_at_300_K_eV": 0.69}}, "structure": {"cell": {"a": 9.765, "b": 6.091, "c": 7.182, "beta": 132.7}, "sites": [["Al", "2a", 0, 0, 0], ["Al", "2a", 0.0951, 0, 0.6771], ["Al", "2a", 0.5158, 0, 0.004], ["Al", "4b", 0.2637, 0.2519, 0.5113], ["Al", "4b", 0.3422, 0.2446, 0.1726], ["B", "2a", 0.5887, 0, 0.6741], ["N", "2a", 0.3235, 0, 0.0039], ["N", "2a", 0.4203, 0, 0.6709], ["N", "2a", 0.7938, 0, 0.9766], ["N", "2a", 0.9055, 0, 0.6749], ["N", "4b", 0.0727, 0.2707, 0.5221], ["N", "4b", 0.1504, 0.2458, 0.1743]], "relaxed_in": "r²SCAN", "starting_structure": "an ordered model of a disordered alloy, made by putting other elements into a structure from the Materials Project or the Crystallography Open Database and relaxing it with the learned potential PET-OMat"}, "ground_state": {"method": "r²SCAN", "program": "our DFT code", "energy_above_hull_meV_per_atom": 136, "magnetic_order": "none"}, "notes_on_the_results": {"notes": ["Charges from +2 to −4 were calculated, in a supercell of 96 atoms whose images lie 9.8 Å apart. There, at one mean-value k-point, away from Γ, VASP relaxed 144 defect structures with PBEsol, and then, with r²SCAN, the best at each charge that the defect held. A relaxation stops, often at its first step in the second functional, once it is predicted to gain under 4 meV more in the first or 8 meV in the second, and that gain is counted. One that runs out of steps may have up to 50 meV left. The size correction (after Kumagai and Oba) uses a static permittivity of 8.9 to 9.6 by axis. Each of three sites of Al had its own search through the charges. The numbers here are for the site Al5, on which the defect costs least in r²SCAN, to within 0.05 eV, at a charge of 0. Of the five sites that Al has, only three were calculated.", "VASP then relaxed the perfect cell and seven of the defect's structures in HSE06, on the same lattice. The perfect cell's atoms moved by up to 0.01 Å, which gained 0.01 eV, and the defect's structures were given the same moves beforehand. The valence-band top is the perfect cell's highest level, moved by r²SCAN's step from its k-point to the true top. The gap of 5.06 eV is HSE06's by our DFT code on r²SCAN's structure, less the 0.03 eV by which relaxing narrowed it at the cell's k-point.", "With r²SCAN, VASP also relaxed the states that are stable or nearly so in a larger supercell, of 240 atoms whose images lie 14.4 Å apart, and corrected them likewise. That changed their energies by −0.02 eV at +2, −0.01 eV at +1, −0.01 eV at 0, −0.02 eV at −1, 0.00 eV at −2 and +0.02 eV at −3. HSE06 wasn't run in that cell, and its energies at those charges are given the same changes.", "As the Fermi level rises through the gap, the defect's charge goes from +2 to +1, then 0, then −1, then −2. (+2/+1) lies 1.82 eV above the valence-band top and 3.24 eV below the conduction-band bottom. (+1/0) lies 2.21 eV above the valence-band top and 2.85 eV below the conduction-band bottom. (0/−1) lies 4.12 eV above the valence-band top and 0.94 eV below the conduction-band bottom. (−1/−2) lies 4.78 eV above the valence-band top and 0.28 eV below the conduction-band bottom.", "Counting from the valence-band top, the study from r²SCAN's energies, in HSE06's gap of 5.09 eV on r²SCAN's structure, has (+2/+1) at 2.30 eV; (+1/0) at 2.61 eV; (0/−1) at 4.23 eV; (−1/−2) at 4.84 eV.", "At a charge of +2, it has 4 N at 1.74 to 1.86 Å, where Al had 4 N at 1.85 to 1.93 Å. At a charge of +1, with one unpaired electron and 91% of the atoms' spin on one V, it has 4 N at 1.86 to 1.91 Å, where Al had 4 N at 1.85 to 1.93 Å. At a charge of 0, with two unpaired electrons and 96% of the atoms' spin on one V, it has 4 N at 1.92 to 2.01 Å, where Al had 4 N at 1.85 to 1.93 Å. At a charge of −1, with three unpaired electrons and 94% of the atoms' spin on one V, it has 4 N at 2.03 to 2.10 Å, where Al had 4 N at 1.85 to 1.93 Å. At a charge of −2, with two unpaired electrons and 93% of the atoms' spin on one V, it has 4 N at 2.03 to 2.12 Å, where Al had 4 N at 1.85 to 1.93 Å, and lies 0.3 Å off the site.", "The defect's own relaxation in HSE06 gained 0.04 eV at +2, 0.02 eV at +1, 0.02 eV at 0, 0.03 eV at −1, 0.02 eV at −2, 0.01 eV at −3 and 0.02 eV at −4.", "At a charge of +1 the defect can capture an electron from the conduction-band bottom, which frees 2.85 eV. The atoms then move, by 0.9 amu^½ Å in mass-weighted distance, and give 0.87 eV to phonons, so the emission peaks at 1.98 eV. Of that relaxation, 0.24 eV is the correction for the cell's size, mostly for the ions' polarisation beyond it. The motion and its forces are only those within the cell. By the forces that set off that motion, the phonons' mean energy is 94 meV, and so the Huang–Rhys factor is 9.2. That makes the band 0.67 eV wide at half its height in the cold, and 0.69 eV at 300 K. The two states' parabolas cross 1.1 eV up, which is the classical barrier to capture without light. Any error in HSE06's gap passes into these energies. Stiff modes rule the phonons' mean energy, so the Huang–Rhys factor is a lower bound. This isn't the light of a transition within V's own d or f shells, which wasn't calculated. In our one test, HSE06 put the emission of C in GaN 0.6 eV too low.", "Where V has a partly filled d or f shell, its levels are less sure, since its starting structures and spins are r²SCAN's, and a hybrid too can misplace such a shell. That near the conduction-band bottom, and at so high a charge, (−1/−2) may not lie in the gap at all, given the error of the correction for the cell's size.", "The levels on the other sites are only for information, and are from r²SCAN's energies in the first supercell, counted from HSE06's valence-band top. On Al4 it costs 0.12 eV less in mid-gap, and has (+2/+1) at 2.19 eV; (+1/0) at 2.93 eV; (0/−1) at 4.34 eV; (−1/−2) at 4.87 eV. On Al3 it costs 0.16 eV more in mid-gap, and has (+2/+1) at 1.65 eV; (+1/0) at 2.67 eV; (0/−2) at 4.93 eV.", "In the study in r²SCAN, the last electron at a charge of −2 is bound hardly more deeply, if at all, than one that traps itself in the perfect crystal, which gains perhaps 0.32 eV with its self-interaction avoided. So it may belong or pass to the host, and that charge may not be stable. HSE06 often makes so wide a gap too narrow, by a few tenths of an eV or, in the widest, by over 2 eV, so levels may lie further from one edge or both than is given, and one just inside the true gap may be missed."]}, "run_times": {"this_property": ["Our DFT code, r²SCAN single point (16 atoms, 4×4×4 k-mesh): 10 s on 4 vCPUs (AMD EPYC).", "Our DFT code, HSE06 single point (16 atoms, 32 k-points): 18 s on 16 vCPUs (AMD EPYC).", "Our DFT code, r²SCAN single point with band energies (16 atoms, 108 k-points, bands at 4 k-points): 11 s on 4 vCPUs (AMD EPYC).", "Our DFT code, r²SCAN DFPT Γ-point phonons, permittivity and Born charges with their ground state (16 atoms, 4×4×4 k-mesh, further k-points of its own for the field's response): 24 s on 16 vCPUs (AMD EPYC).", "pydefect, finite-size charge corrections, 156 runs: 1 to 4 s each on 4 vCPUs, summing to 6.1 min.", "Its runs, timed or not, include those on the perfect crystal, and the semilocal search for the defect's structures."]}}